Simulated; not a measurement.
{"formula": "K3PaPu2S6", "space_group": "C2/m", "property": "plasma frequency and Fermi velocity", "method": {"name": "r²SCAN+rVV10", "program": "The DFT code and BoltzTraP2 26.3.1", "known_error": "In our tests on 28 metals, its plasma frequencies missed the measured ones by 13% in the median and were mostly too high, most of all in the magnets Fe and FeSn, at 1.7 and 2.6 times the measured."}, "notes": ["BoltzTraP2 interpolated the bands from 553 irreducible k-points. The sums over the Fermi surface are at 300 K, without spin–orbit coupling. The plasma frequency is Drude's, unscreened. All electrons are taken to have one mean free path λ, which isn't calculated. Correlations that make electrons heavier are left out.", "In reality an actinide's 5f bands are much changed by spin–orbit coupling and by correlation, which are left out, so these figures are only a rough guide wherever those bands reach the Fermi level.", "These are the figures of the magnetic order that is given, and can change much with that order.", "The remaining notes are on the crystal's structure and ground state.", "Few compounds of Pa have been made, so a missing competing phase is likelier than usual.", "A partly filled 5f shell has several states in r²SCAN, and a calculation can end in one that is up to 0.1 eV per atom above the lowest, with another gap and another ranking of the magnetic orders.", "The ground state's moments on protactinium and plutonium are the spins alone, without the orbital moments that spin–orbit coupling brings. The real moments on protactinium and plutonium, and their order, may be quite different, or they may vanish.", "r²SCAN puts the filled 5f levels of protactinium and plutonium too high and the empty ones too low, which can close a gap, and then makes its magnetic order unreliable.", "r²SCAN+rVV10 can give a metal moments that are too large, or that the real one lacks, and can choose the wrong order."], "caution": "The crystal's structure or ground state is in some doubt; see the notes after the results.", "structure": {"cell": {"a": 7.134, "b": 12.427, "c": 7.638, "beta": 108.31}, "sites": [["K", "2a", 0, 0, 0], ["K", "4g", 0, 0.3312, 0], ["Pa", "2d", 0, 0.5, 0.5], ["Pu", "4h", 0, 0.1665, 0.5], ["S", "4i", 0.2436, 0, 0.707], ["S", "8j", 0.2308, 0.338, 0.7078]], "relaxed_in": "r²SCAN+rVV10", "starting_structure": "a calculated one from the Alexandria database"}, "values": {"plasma_frequency_eV": 0.57, "rms_fermi_velocity_1e5_m_per_s": 0.72, "resistivity_times_mean_free_path_1e-16_ohm_m2": 120, "lowest_plasma_frequency_eV": 0.25, "highest_plasma_frequency_eV": 0.77, "resistivity_times_mean_free_path_along_best_axis_1e-16_ohm_m2": 72.3, "resistivity_times_mean_free_path_along_worst_axis_1e-16_ohm_m2": 651, "spin_polarisation_of_current_percent": 100}, "ground_state": {"method": "r²SCAN+rVV10", "program": "dft", "energy_above_hull_meV_per_atom": 6, "magnetic_order": "ferromagnetic", "kind_of_order_is_decided_in_this_method": false}, "notes_on_the_results": {"notes": ["The plasma frequency is 0.77 eV along a, 0.57 along b and 0.25 normal to the ab plane, with a root mean square of 0.57.", "The resistivity times λ is 72.3 × 10⁻¹⁶ Ω m² along a, 105 along b and 651 normal to the ab plane, with a harmonic mean of 120.", "The mean plasma frequency is 0.57 eV for the majority spin and 0.00 eV for the minority spin, which add in squares. In these sums the two spins have 0.64 and 0.00 states per eV and atom. With one relaxation time, the current's spin polarisation is 100%, in favour of the majority spin.", "The remaining notes are on the crystal's structure and ground state.", "The magnetic order is undecided, since the lowest states are too close to rank with confidence."]}, "run_times": {"this_property": ["r²SCAN+rVV10 single point with band energies, 5 runs (12 atoms, 294 k-points, spin-polarised): from 1.8 min (bands at 205 k-points) to 7.3 min (bands at 553 k-points) on 16 vCPUs, summing to 25 min.", "BoltzTraP2, band interpolation and Boltzmann transport, 3 runs (12 atoms): from 4 s (10 bands, 77 irreducible k-points) to 6 s (10 bands, 553 irreducible k-points) on 4 vCPUs (AMD EPYC), summing to 14 s.", "Together these used 6.7 vCPU-hours."]}}